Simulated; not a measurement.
{"material": "amorphous Al₇₃Zr₂₇ oxide", "nominal_atomic_percent": {"Al": 27.7, "O": 62.05, "Zr": 10.25}, "how_its_cells_were_made": "The learned potential PET-MAD-S 1.6 cooled 6 melts of about 101 atoms (starting temperature 3400 to 3800 K) at 74 to 84 K/ps, with its pressure corrected to DFT's, to 45% of their starting temperature, and then to 300 K in a few ps. VASP, in r²SCAN+rVV10 without spin, then relaxed each glass's atoms and volume at 0 K. Springs kept the hot anions from pairing. So fast a quench leaves more disorder than a real glass has, and the composition may really crystallise or unmix.", "cell": "Number 2 of 6. One cell's values scatter about the glass's.", "atoms_in_the_cell": {"Al": 28, "O": 62, "Zr": 10}, "structure": {"method": "A learned potential's quench, last relaxed in r²SCAN+rVV10 by our DFT code.", "cubic_cell_side_angstrom": 10.345, "positions_angstrom": {"Al": [[1.31, 3.24, 0.28], [2.45, 7.08, 8.7], [9.73, 0.35, 9.46], [1.82, 2.48, 4.82], [5.94, 3.9, 10.27], [3.23, 5.38, 4.95], [10.21, 0.19, 6.49], [6.76, 5.95, 2.54], [5.64, 1.54, 0.87], [9.29, 2.22, 4.84], [6.86, 8.93, 3.49], [1.42, 10.01, 4.1], [10.33, 7.76, 6.37], [7.53, 3.03, 3.04], [2.83, 9.47, 6.9], [4.59, 9.42, 1.51], [6.05, 6.57, 5.23], [3.88, 4.49, 8.0], [3.78, 8.25, 4.34], [10.16, 8.01, 9.45], [1.56, 10.34, 0.93], [8.55, 2.62, 0.17], [5.0, 6.53, 10.33], [9.22, 0.36, 2.26], [8.2, 2.36, 7.53], [2.0, 1.87, 8.3], [7.36, 9.53, 6.35], [5.43, 8.35, 7.74]], "O": [[7.95, 3.45, 4.82], [2.28, 4.32, 1.24], [5.1, 5.07, 9.14], [9.65, 6.04, 6.7], [0.23, 3.51, 4.79], [4.26, 6.87, 5.24], [0.57, 10.18, 2.5], [0.46, 0.78, 8.03], [1.82, 2.68, 6.58], [3.94, 9.55, 5.54], [6.59, 2.93, 7.29], [3.64, 8.14, 7.83], [0.59, 6.94, 0.33], [4.23, 4.57, 6.28], [6.83, 10.13, 4.77], [0.91, 7.75, 8.03], [3.61, 2.84, 8.46], [4.65, 0.78, 2.15], [0.63, 9.49, 10.09], [9.19, 3.79, 7.48], [5.7, 5.14, 3.91], [8.69, 1.26, 6.28], [6.8, 5.42, 6.34], [9.97, 7.48, 4.66], [3.15, 0.47, 7.94], [4.83, 1.86, 5.9], [2.86, 9.17, 1.22], [5.95, 2.18, 9.55], [3.29, 6.13, 2.99], [9.09, 9.11, 6.63], [6.15, 10.02, 7.65], [7.88, 9.5, 2.17], [8.18, 4.78, 2.64], [2.42, 5.47, 8.02], [6.46, 7.94, 6.37], [5.37, 7.83, 1.19], [8.74, 1.7, 3.25], [3.22, 6.83, 10.29], [1.26, 9.3, 6.0], [0.35, 0.97, 4.92], [1.1, 3.39, 8.88], [8.51, 1.63, 9.03], [8.99, 6.56, 9.26], [5.84, 2.54, 3.63], [5.02, 9.03, 3.31], [5.82, 10.13, 0.29], [7.01, 7.23, 3.83], [9.95, 3.66, 0.69], [4.67, 3.05, 0.95], [7.8, 6.9, 1.29], [2.66, 1.03, 4.1], [6.08, 7.48, 9.13], [9.45, 1.09, 0.72], [8.7, 9.16, 9.4], [3.02, 3.7, 4.12], [1.53, 5.63, 5.43], [2.21, 8.44, 3.61], [7.71, 4.28, 9.84], [7.17, 2.51, 1.34], [1.85, 1.55, 0.17], [5.64, 5.3, 1.23], [0.35, 5.98, 2.53]], "Zr": [[0.82, 4.41, 7.08], [8.02, 5.38, 7.94], [7.17, 8.59, 0.25], [2.06, 7.15, 1.8], [5.06, 1.48, 7.92], [5.92, 3.61, 5.44], [3.9, 4.21, 2.33], [9.93, 5.59, 4.3], [9.36, 5.63, 0.87], [4.76, 0.77, 4.2]]}}, "density": {"method": "The volume that VASP's r²SCAN+rVV10 gave after the learned potential's quench.", "known_error": "It was 4% from the measured density (root mean square) in 45 oxide glasses and dense films.", "g_per_cm3": 3.99}, "thermal_conductivity": {"method": "Calculated by the harmonic theory of Allen and Feldman, in r²SCAN+rVV10 without spin, by our plane-wave PAW DFT code. That relaxed the cell's atoms again at its volume, to 0.003 eV/Å, and found its force constants by perturbation theory, at 500 eV and Γ. They were interpolated to 4×4×4 wavevectors, with the long-ranged forces of the Born charges. A mode's diffusivity sums its couplings to the others by the heat flux, and we gave that sum's delta function a Gaussian's standard deviation of 1.4 meV, which is four spacings of the lower half of the modes. The modes have Bose–Einstein statistics, and the structure is frozen at every temperature. Anharmonicity, the long free paths of sound waves, any electrons' heat and a film's interfaces are left out.", "known_error": "It usually reads low, and it failed its check on films. For about 55 bulk oxide glasses at room temperature, it gave a median 0.8 of the measured value, and 0.65 to 1.1 for eight in ten. About a quarter of those were measured as diffusivities, which we multiplied by our own heat capacities. For 19 oxide and nitride films the median was 0.8 too, but that range was 0.5 to 1.6, and it predicted the changes between one laboratory's films no better than assuming none. In–Zn and In–Ga–Zn oxides read 0.45 to 0.75, and no oxide of Hf or Zr could be checked. Other temperatures are nearly unchecked, and the cold values can be much lower still, as Si₃N₄'s was at 100 K.", "at_300_k_w_per_m_k": 1.32, "along_x_y_and_z_at_300_k_w_per_m_k": [1.27, 1.41, 1.26], "by_temperature_w_per_m_k": {"100 K": 0.517, "150 K": 0.803, "200 K": 1.03, "250 K": 1.19, "300 K": 1.32, "400 K": 1.47, "500 K": 1.56, "600 K": 1.62}}, "dielectric_response": {"method": "Perturbation theory in r²SCAN+rVV10 by our DFT code, on a shifted 2×2×2 mesh, with the ions' part from the harmonic modes at Γ. One soft mode can dominate that part in a cell.", "known_error": "These weren't themselves checked against measurements. In 356 oxide cells both constants were a median 2% above those of a method in VASP, whose static constant erred by about 25% against measured oxides. That one was 1.6 to 1.8 times too high for five of nine films with much La or Zr, and only 0.4 to 0.6 of the four highest measured constants, those of Nb₂O₅, SrTa₂O₆, LaLuO₃ and a bismuth borate.", "electronic_dielectric_constant": 3.41, "static_dielectric_constant": 12.5, "mean_born_charges_e": {"Al": 2.9, "O": -2.07, "Zr": 4.7}}, "run_times": ["r²SCAN+rVV10 relaxation, perturbation theory with a field and Allen–Feldman sums in our DFT code (100 atoms): 362 s on 16 vCPUs (AMD EPYC)."]}